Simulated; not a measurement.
{"formula": "ScMg3Ni4", "space_group": "P4/mmm", "property": "Bader charges", "method": {"name": "r²SCAN, with Bader's analysis of the density", "program": "our DFT code", "known_error": "In our tests on over 100 crystals, our DFT code's and VASP's mean charges of an element differed by 0.01 e in the median, and by about 0.3 e at most, in perchlorates, where our DFT code's match a calculation with all the electrons."}, "notes": ["Sites are numbered by element in the order of the structure's list, and are given only where an element's atoms differ by 0.05 e or more.", "A Bader charge is not an oxidation state: in a salt it's usually smaller, and in an alloy it also counts how the atoms share the space.", "Our own script averages the atoms' charges, and gives any maximum of the density on a bond between two like atoms of a non-metal or metalloid to those atoms.", "Electrons between the atoms, as in an electride, count as an atom's unless the density has a maximum there."], "caution": "The crystal's structure or ground state is in some doubt; see the notes after the results.", "structure": {"cell": {"a": 3.087, "c": 11.989}, "sites": [["Sc", "1a", 0, 0, 0], ["Mg", "1b", 0, 0, 0.5], ["Mg", "2g", 0, 0, 0.2543], ["Ni", "2h", 0.5, 0.5, 0.1267], ["Ni", "2h", 0.5, 0.5, 0.3765]], "relaxed_in": "r²SCAN", "starting_structure": "a calculated one from the Alexandria database"}, "values": {"mean_charges_e": {"Sc": 1.46, "Mg": 1.56, "Ni": -1.53}, "charges_of_unlike_sites_e": {"Ni1": -1.48, "Ni2": -1.58}, "mean_basin_volumes_Å3": {"Sc": 10.3, "Mg": 5.5, "Ni": 21.9}}, "ground_state": {"method": "r²SCAN", "program": "our DFT code", "energy_above_hull_meV_per_atom": 101, "magnetic_order": "ferromagnetic"}, "notes_on_the_results": {"notes": ["The remaining notes are on the crystal's structure and ground state.", "DFT often gives a metal weak moments that the real one lacks, so this one's may not be real."]}, "run_times": {"this_property": ["Our DFT code, r²SCAN single point with Bader charges (8 atoms, 968 k-points, spin-polarised): 2.3 min on 4 vCPUs (Intel Xeon)."]}}